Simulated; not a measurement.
{"formula": "Sm2Al3Ge4", "space_group": "Cmce", "property": "optical response and colour of a metal", "method": {"name": "r²SCAN", "program": "our DFT code", "known_error": "In our tests on 21 metals, its reflectance near 633 nm missed the measured one by 4 percentage points in the median, but by 19 to 28 in copper, TiN and AuAl₂, and in an earlier test by 38 in VN."}, "notes": ["The spectrum is that of independent particles, without local fields or spin–orbit coupling. The free electrons' damping isn't calculated, but taken as 0.1 eV. The transitions between bands are smeared by 0.1 eV, and their lifetimes, which would smooth peaks and dips, are left out.", "A reflectance is a flat surface's at normal incidence, and the colour is that of its mirror reflection in daylight. They and ε are means over polarisations. The film is free-standing and has that mean ε, and the sunlight is AM1.5G. The sphere is far smaller than the wavelength, and a value for a range is a mean over photon energy.", "The 4f electrons of Sm are held in the core, so every transition from or to them is missing.", "The lowest plasmon is taken as the first energy at which ε₁ rises through zero with an ε₂ under 2, or under 5 if that zero is sharp. The strongest peak of energy loss can lie far higher. Over 8 eV ε₁ often grazes zero, so the plasmon can be many eV wide, and another zero could have counted. Its energy hasn't been tested against measurement.", "The remaining notes are on the crystal's structure and ground state.", "Sm is calculated as trivalent, with its 4f electrons held in the core, so their moment and levels are left out. Its PAW file is pslibrary's, regenerated with an added f projector that was set by agreement with VASP."], "structure": {"cell": {"a": 6.065, "b": 14.814, "c": 7.898}, "sites": [["Sm", "8f", 0, 0.1142, 0.4184], ["Al", "4a", 0, 0, 0], ["Al", "8e", 0.25, 0.2843, 0.25], ["Ge", "8e", 0.25, 0.4538, 0.25], ["Ge", "8f", 0, 0.1868, 0.054]], "relaxed_in": "r²SCAN", "starting_structure": "a calculated one from the Materials Project"}, "values": {"unscreened_plasma_energy_of_free_electrons_eV": 3.6, "least_unscreened_plasma_energy_over_polarisations_eV": 2.01, "polarisation_of_plasmon_and_onset": "along a", "lowest_plasmon_eV": 15.63, "interband_onset_eV": null, "reflectance_percent": {"450 nm": 61, "550 nm": 63, "633 nm": 62, "650 nm": 62}, "permittivity_at_633_nm": {"ε1": 1.4, "ε2": 35}, "interband_ε2": {"0.5 eV": 45, "0.75 eV": 38, "1 eV": 43, "1.25 eV": 44, "1.5 eV": 42, "2 eV": 34, "3 eV": 23, "5 eV": 8.2}, "colour_CIELAB": {"L*": 83, "a*": -1, "b*": 1, "C*": 1}, "sunlight_absorbed_by_an_opaque_piece_percent": 37, "daylight_through_a_10_nm_film_percent": 12, "width_of_hyperbolic_range_eV": 0.0, "absorption_of_a_small_sphere_in_water_um2_per_um3": {"400 to 700 nm": 9.3, "700 to 1350 nm": 3.0}, "mean_interband_ε2_from_800_to_2500_nm": 42}, "ground_state": {"method": "r²SCAN", "program": "our DFT code", "energy_above_hull_meV_per_atom": 53, "magnetic_order_without_4f_moments": "none"}, "notes_on_the_results": {"notes": ["The free electrons' plasma energy is 3.60 eV (5.0 along a, 2.0 along b and 3.1 along c). The plasmon is given for light polarised along a, where the crystal conducts best. That polarisation's ε₁ first rises through zero at 1.26 eV, but with an ε₂ of 38 that is too damped to count as a plasmon. The lowest zero that is sharp, or has little loss, is the plasmon at 15.63 eV.", "For light polarised along a, the ε₂ of the transitions between bands is already over 1 at 0.3 eV, the lowest energy that is looked at, so no onset is given. A clear window, in which it stays under 1 just above the plasmon, is looked for only where the plasmon lies under 5 eV.", "At 633 nm, by axis, ε is −2.5 + 28i along a, 12 + 39i along b and −4.7 + 38i along c. Depending on the polarisation, it reflects 61% along a, 60% along b and 66% along c, a contrast of 5 points by the unrounded values.", "The absorption of a small sphere of it in water has no strong, clear peak between 0.5 and 5 eV, but rises to 53 μm² per μm³ by 5 eV. The sphere's plasmon needs ε₁ near −3.5 and a small ε₂.", "From 0.3 eV, the lowest energy that is looked at, to 1.25 eV, ε₁ is negative for one polarisation and positive for another, and that is the widest of several such stretches. But to count as hyperbolic it has to be larger in size than ε₂ in both, and no such range is 0.05 eV wide. Within that stretch it comes nearest at 0.64 eV, where ε is −42 + 49i along a, 27 + 33i along b and 26 + 48i along c."]}, "run_times": {"this_property": ["Our DFT code, r²SCAN single point with independent-particle optics (18 atoms, 160 k-points, 122 empty bands): 34 min on 16 vCPUs (AMD EPYC)."]}}